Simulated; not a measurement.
{"formula": "Y3CmV4O16", "space_group": "C222", "property": "electric field gradients and quadrupole couplings", "method": {"name": "r²SCAN", "program": "dft", "known_error": "In our tests on 74 crystals, none a known magnet or with a U, 83 quadrupole couplings lay typically 10% from the measured ones, but small ones can be far off, and in four salts with nearly degenerate d orbitals Fe's Mössbauer splittings were mostly 1.6 to 3 times too large."}, "notes": ["The gradients are for atoms at rest. Vzz is the tensor's principal value of largest size. A coupling is the size of eQVzz/h, for the isotope's tabulated quadrupole moment Q (Stone, IAEA, INDC(NDS)-0833, 2021). A site's number counts its element's sites in the structure's order.", "Spin–orbit coupling is left out, which can move the gradients at and beside Cm. In our tests it moved some heavy elements' by next to nothing, and Bi's in Bi₂Se₃ by over half.", "The gradients are those of the magnetic state, whose order, uneven filling of the orbitals or slight distortion can give a site a gradient or an asymmetry that the structure's symmetry forbids. Where it makes a site's atoms differ, the largest is given. An NQR line leaves out the hyperfine field of that order, which would split it.", "The remaining notes are on the crystal's structure and ground state.", "Nearly all the compounds of Cm from which the hull is built are copies of like elements' compounds, so a missing competing phase is likelier than usual.", "The gap in r²SCAN is typically 20 to 30% too narrow, by our tests.", "With spin–orbit coupling a gap in r²SCAN is usually too narrow, so it needn't be nearer the real one than the gap without.", "r²SCAN can choose the wrong magnetic order, or give one to a crystal that really has none."], "caution": "Some of these results are doubtful; see the notes after them.", "values": {"sites": {"Y1": {"Vzz_1e21_V_per_m2": 5.19, "asymmetry": 0.2}, "Y2": {"Vzz_1e21_V_per_m2": 3.42, "asymmetry": 0.01}, "Cm": {"Vzz_1e21_V_per_m2": null}, "V1": {"Vzz_1e21_V_per_m2": -3.95, "asymmetry": 0.04, "Vzz_axis": "along a", "isotope": "51V", "quadrupole_coupling_size_MHz": 4.97, "highest_NQR_line_MHz": 1.06}, "V2": {"Vzz_1e21_V_per_m2": -2.94, "asymmetry": 0.04, "Vzz_axis": "along a", "isotope": "51V", "quadrupole_coupling_size_MHz": 3.7, "highest_NQR_line_MHz": 0.793}, "V3": {"Vzz_1e21_V_per_m2": -4.5, "asymmetry": 0.0, "Vzz_axis": "along a", "isotope": "51V", "quadrupole_coupling_size_MHz": 5.66, "highest_NQR_line_MHz": 1.21}, "O1": {"Vzz_1e21_V_per_m2": 2.04, "asymmetry": 0.7, "isotope": "17O", "quadrupole_coupling_size_MHz": 1.26, "highest_NQR_line_MHz": 0.35}, "O2": {"Vzz_1e21_V_per_m2": 1.95, "asymmetry": 0.74, "isotope": "17O", "quadrupole_coupling_size_MHz": 1.2, "highest_NQR_line_MHz": 0.333}, "O3": {"Vzz_1e21_V_per_m2": 1.92, "asymmetry": 0.85, "isotope": "17O", "quadrupole_coupling_size_MHz": 1.19, "highest_NQR_line_MHz": 0.322}, "O4": {"Vzz_1e21_V_per_m2": 2.03, "asymmetry": 0.71, "isotope": "17O", "quadrupole_coupling_size_MHz": 1.25, "highest_NQR_line_MHz": 0.348}}}, "structure": {"cell": {"a": 6.316, "b": 10.136, "c": 10.149}, "sites": [["Y", "2a", 0, 0, 0], ["Y", "4k", 0.25, 0.25, 0.2475], ["Cm", "2c", 0.5, 0, 0.5], ["V", "2b", 0, 0.5, 0], ["V", "2d", 0, 0, 0.5], ["V", "4k", 0.25, 0.25, 0.755], ["O", "8l", 0.0758, 0.3401, 0.6634], ["O", "8l", 0.0762, 0.1578, 0.8453], ["O", "8l", 0.1691, 0.0931, 0.4071], ["O", "8l", 0.1728, 0.4084, 0.0917]], "relaxed_in": "r²SCAN", "starting_structure": "a guess, made by putting other elements into another crystal's structure, with its cell estimated from like compounds, by learned potentials and a fit to DFT's volumes"}, "ground_state": {"method": "r²SCAN", "program": "dft", "energy_above_hull_meV_per_atom": 2, "magnetic_order": "ferromagnetic", "kind_of_order_is_decided_in_this_method": false}, "notes_on_the_results": {"notes": ["In 10²¹ V/m², Vzz comes out as +12.9 (asymmetry 0.46) at Cm. That isn't given as a value, since the f shell may be partly filled, and this calculation can't be relied on for which of its orbitals are filled.", "By Löwdin's projections, V1's d orbitals hold 3.27 electrons, and dxy + dx²−y² − (dxz + dyz)/2 − dz² is −0.01, with z along the axis of Vzz; V2's d orbitals hold 3.27 electrons, and dxy + dx²−y² − (dxz + dyz)/2 − dz² is −0.01, with z along the axis of Vzz; V3's d orbitals hold 3.27 electrons, and dxy + dx²−y² − (dxz + dyz)/2 − dz² is −0.02, with z along the axis of Vzz. These counts move charge from anions to cations, so they compare only between sites with like neighbours, and to about 0.03 electron. A positive imbalance makes Vzz more positive, but uneven p orbitals, which aren't counted, often outweigh it.", "Where the asymmetry is near 1, Vzz's sign and axis say little.", "The remaining notes are on the crystal's structure and ground state.", "The magnetic order is undecided, since the lowest states are too close to rank with confidence.", "The gap depends on the order: in r²SCAN and on the same k-points, another state, with opposed spins and no net moment, has a gap that is 0.09 eV wider."]}, "run_times": {"this_property": ["r²SCAN single point with electric field gradients (24 atoms, 144 k-points, spin-polarised): 2.5 min on 16 vCPUs (Intel Xeon).", "r²SCAN single point (24 atoms, 144 k-points, spin-polarised): 3.1 min on 16 vCPUs (Intel Xeon).", "Together these used 90 vCPU-minutes."]}}